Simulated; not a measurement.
{"formula": "BaBr2", "space_group": "P-62m", "property": "piezoelectric response", "method": {"name": "r²SCAN+rVV10, from the Berry phases and stresses of strained cells, the Born charges and the vibrations at Γ, at 0 K, with the response to a field in r²SCAN", "program": "dft", "known_error": "In our tests of r²SCAN on three crystals like wurtzite, d₃₃ was 2 to 20% from the measured one, and a soft crystal's coefficients, or those whose electrons' and atoms' parts largely cancel, can be much further off."}, "notes": ["The coefficients are the independent ones of one domain, in Voigt's notation, with x along a and y in the plane of a and b. e is for a held strain, and d for a free crystal. Both change sign in the inverted crystal.", "The remaining notes are on the crystal's structure and ground state.", "The gap of a halide in r²SCAN+rVV10 is typically 25 to 35% too narrow, by our tests."], "structure": {"cell": {"a": 8.482, "c": 4.826}, "sites": [["Ba", "1a", 0, 0, 0], ["Ba", "2d", "1/3", "2/3", 0.5], ["Br", "3f", 0.4093, 0, 0], ["Br", "3g", 0.7435, 0, 0.5]], "relaxed_in": "r²SCAN+rVV10", "starting_structure": "a calculated one from the Materials Cloud three-dimensional crystals database, as copied in the data set Massive Atomic Diversity"}, "values": {"largest_longitudinal_e_C_per_m2": 0.41, "largest_longitudinal_d_pC_per_N": 15.9, "largest_shear_d_pC_per_N": 31.9, "size_of_hydrostatic_d_pC_per_N": 0.0, "largest_longitudinal_g_mV_m_per_N": 167, "largest_thickness_coupling_k2_percent": 3.7, "largest_shear_thickness_coupling_k2_percent": 13.7, "largest_clamped_film_e31f_C_per_m2": 0.62, "largest_harvesting_figure_GPa": 4.5, "e_C_per_m2": {"e11": -0.41}, "d_pC_per_N": {"d11": -15.9}, "elastic_constants_GPa": {"C11": 53.2, "C12": 27.5, "C13": 23.8, "C33": 45.6, "C44": 17.4}}, "ground_state": {"method": "r²SCAN+rVV10", "program": "dft", "energy_above_hull_meV_per_atom": 0, "magnetic_order": "none"}, "notes_on_the_results": {"notes": ["The longitudinal e is largest in size along a, at −0.41 C/m². Of that, +0.04 comes from the electrons with the atoms held, and −0.45 from the atoms' shifts.", "A plate's most nearly longitudinal thickness vibration has a coupling k² of up to 3.7%, with the plate's normal along a. Along it, the static permittivity with the cell held is 9.3, and the stiffness against stretching is 53 GPa. A shear thickness vibration's k² is up to 13.7%, with the normal along the lattice's [1 −1 0]. Its motion is along (x, y, z) = (0.50, 0.87, 0.00), with an e of 0.41 C/m² in size and a stiffness at zero field of 12.9 GPa. The static permittivity along that normal is 9.3.", "In a film that its substrate holds in the plane, the transverse coefficient e₃₁,f, which is the charge on its faces for a stretch in the plane, is up to 0.62 C/m² in size, with the film's normal along a. With that normal, e₃₁,f is +0.62 C/m² for a stretch along (x, y, z) = (0.00, 1.00, 0.00), against +0.18 for one across that. Of the +0.62, −0.06 comes from the electrons with the atoms held, and +0.68 from the atoms' shifts. The harvesting figure e₃₁,f²/ε is up to 4.5 GPa, with the normal along a, where the film's relative permittivity is 9.7.", "In size, the largest longitudinal d is 15.9 pC/N, along a. The largest voltage coefficient g of a plate with electrodes on its faces, which is d over the free crystal's permittivity, both along its normal, is 167 mV m/N, along a. The largest shear coefficient of any cut is 31.9 pC/N in size, with the field along the lattice's [1 −1 0], and the shear in a plane that contains the field. The crystal isn't polar, so an equal pressure on all sides gives no polarisation."]}, "run_times": {"this_property": ["r²SCAN+rVV10 finite-difference Γ-point phonons with their ground state (9 atoms, 45 k-points): 42 s on 16 vCPUs (Intel Xeon).", "r²SCAN DFPT permittivity and Born charges with their ground state (9 atoms, 45 k-points, further k-points of its own for the field's response): 28 s on 4 vCPUs (AMD EPYC).", "r²SCAN+rVV10 single point with Berry-phase polarisation, 5 runs (9 atoms, 45 k-points): 10 to 17 s each on 4 vCPUs (AMD EPYC), summing to 67 s.", "Together these used 18 vCPU-minutes."]}}